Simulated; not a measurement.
{"material": "amorphous Ga₀.₉Ge₀.₁O₁.₅₅ on Si", "family": "amorphous insulators on silicon, germanium and other cubic channels", "design": {"channel": "Si", "host": "Ga", "guest": "Ge", "share": 0.1, "nitrogen": 0}, "what": "one periodic stack of amorphous Ga₀.₉Ge₀.₁O₁.₅₅ and Si(001), with two interfaces", "formula": "Ga48Ge5O98Si88", "method": "A stack is periodic, with two abrupt interfaces on Si(001), and has no native oxide, interlayer, hydrogen or fixed charge. The insulator has just enough extra anions to take the electrons of the faces' cut bonds. The insulator was melted and quenched between the faces by the learned potential PET-MAD, with every mass set to 25 u, under restraints that keep the channel whole, its back bonds free of anions, the anions apart and the film unpolarised. Then r²SCAN relaxed it for up to about eight steps at one k-point, with the channel's inner planes held, and lined up the two sides by the potentials at their atoms. The insulator's edges are medians over 6 cells of the glass alone, which PET-MAD quenched and r²SCAN relaxed. They are from PBE0 with 1/ε∞ of exact exchange, in one snapshot of PET-MAD's zero-point and 300 K vibrations. The channel's edges are HSE06's at r²SCAN's lattice, with the valence edge raised as spin–orbit coupling raises r²SCAN's. The code is our DFT code, but for the channel's lattice and spin–orbit shift and the glass's ε∞, which are VASP's.", "check_against_measurements": {"summary": "This method failed its check, against internal photoemission from one group on 12 channels and photoemission from seven groups on silicon. Between channels, a change in the insulator's conduction edge over the channel's valence edge was 0.68 eV off (root mean square), where 0.5 was allowed and predicting no change gives 0.70. A change of insulator was 0.69 eV off for electrons, against 0.64, and 0.87 for holes, against 0.92. Without silica, both were about twice as far off as predicting no change. Against internal photoemission, the conduction edges of insulators other than silica lay 0.5 eV too low on silicon, on average, and 0.5 eV too high on germanium. Barriers for holes were 0.7 eV too high on average, and Al₂O₃'s and HfO₂'s on silicon 0.9 to 2.3 eV too high. Nine of the alloy channels weren't compared, SiGe among them. The channel's gap, which the barrier for electrons subtracts, is unchecked, as are the density, the permittivity and the bonds.", "properties": {}}, "caveats": ["The potential feels no long-range field, and it sets where the ions near the interface end up, and so the interface's dipole. Melting eight pairs again in r²SCAN moved their mean barriers by up to 0.7 eV, and the standard errors leave that out.", "A stack has a gap if r²SCAN gives it over 0.3 eV at its one k-point. The others are averaged in, and the mean is unsound if they are the majority.", "By our own rule, a cell is partly crystallised if its cations' strongest Bragg peak is over half a perfect crystal's. Glassy ones have 0.15 to 0.4 of it, and some lie between.", "The hybrid's gaps of these glasses can miss those of real films by about 2 eV either way. Silica's is 9.9 eV against a measured 8.9 (Afanas'ev and Stesmans, 2000)."], "this_stack": {"electron_barrier_ev": null, "hole_barrier_ev": null, "r2scan_gap_at_one_k_point_ev": 0.086}, "mean_of_all_stacks": {"electron_barrier_ev": null, "hole_barrier_ev": null, "percent_with_a_gap": 0.0}, "partly_crystallised": false, "strongest_bragg_peak_of_the_cations": 0.198, "mean_atom_of_the_channel_faces": {"bonds_to_insulator_anions": 2.0, "bonds_to_insulator_cations": 0.0, "bonds_along_the_face": 0.0, "share_with_under_four_bonds": 0.0}, "largest_force_left_ev_angstrom": 0.029, "quench_ps": 14.7, "structure_from_learned_potential": {"lattice_angstrom": [[10.88, 0.0, 0.0], [0.0, 10.88, 0.0], [0.0, 0.0, 32.361]], "sites_fractional": [["Si", 0.0243, 0.029, 0.4202], ["Si", 0.2337, 0.2356, 0.4211], ["Si", 0.9909, 0.4613, 0.4154], ["Si", 0.2667, 0.7726, 0.4206], ["Si", 0.4902, 0.9647, 0.4247], ["Si", 0.7535, 0.2838, 0.4187], ["Si", 0.5156, 0.5233, 0.4206], ["Si", 0.739, 0.7174, 0.4203], ["Si", 0.132, 0.3642, 0.3731], ["Si", 0.3825, 0.12, 0.383], ["Si", 0.128, 0.8829, 0.3782], ["Si", 0.3729, 0.6294, 0.3783], ["Si", 0.6164, 0.3826, 0.3752], ["Si", 0.868, 0.1282, 0.3808], ["Si", 0.6303, 0.8668, 0.3794], ["Si", 0.8857, 0.6201, 0.3782], ["Si", 0.995, 0.2446, 0.3352], ["Si", 0.2557, 0.0043, 0.3368], ["Si", 0.0034, 0.7534, 0.3372], ["Si", 0.2522, 0.502, 0.3359], ["Si", 0.4967, 0.247, 0.3372], ["Si", 0.7499, 0.999, 0.3379], ["Si", 0.5009, 0.7496, 0.336], ["Si", 0.7522, 0.5026, 0.3355], ["Si", 0.125, 0.125, 0.2942], ["Si", 0.375, 0.375, 0.2942], ["Si", 0.125, 0.625, 0.2942], ["Si", 0.375, 0.875, 0.2942], ["Si", 0.625, 0.125, 0.2942], ["Si", 0.875, 0.375, 0.2942], ["Si", 0.625, 0.625, 0.2942], ["Si", 0.875, 0.875, 0.2942], ["Si", 0.0, 0.0, 0.2521], ["Si", 0.25, 0.25, 0.2521], ["Si", 0.0, 0.5, 0.2521], ["Si", 0.25, 0.75, 0.2521], ["Si", 0.5, 0.0, 0.2521], ["Si", 0.75, 0.25, 0.2521], ["Si", 0.5, 0.5, 0.2521], ["Si", 0.75, 0.75, 0.2521], ["Si", 0.125, 0.375, 0.2101], ["Si", 0.375, 0.125, 0.2101], ["Si", 0.125, 0.875, 0.2101], ["Si", 0.375, 0.625, 0.2101], ["Si", 0.625, 0.375, 0.2101], ["Si", 0.875, 0.125, 0.2101], ["Si", 0.625, 0.875, 0.2101], ["Si", 0.875, 0.625, 0.2101], ["Si", 0.0, 0.25, 0.1681], ["Si", 0.25, 0.0, 0.1681], ["Si", 0.0, 0.75, 0.1681], ["Si", 0.25, 0.5, 0.1681], ["Si", 0.5, 0.25, 0.1681], ["Si", 0.75, 0.0, 0.1681], ["Si", 0.5, 0.75, 0.1681], ["Si", 0.75, 0.5, 0.1681], ["Si", 0.125, 0.125, 0.1261], ["Si", 0.375, 0.375, 0.1261], ["Si", 0.125, 0.625, 0.1261], ["Si", 0.375, 0.875, 0.1261], ["Si", 0.625, 0.125, 0.1261], ["Si", 0.875, 0.375, 0.1261], ["Si", 0.625, 0.625, 0.1261], ["Si", 0.875, 0.875, 0.1261], ["Si", 0.9958, 0.9998, 0.0844], ["Si", 0.2493, 0.2559, 0.0836], ["Si", 0.0046, 0.4931, 0.0813], ["Si", 0.2527, 0.7463, 0.0848], ["Si", 0.5035, 0.9991, 0.0848], ["Si", 0.7524, 0.2554, 0.0809], ["Si", 0.4997, 0.5049, 0.0804], ["Si", 0.7501, 0.7493, 0.0805], ["Si", 0.133, 0.3708, 0.0347], ["Si", 0.3842, 0.1345, 0.0457], ["Si", 0.122, 0.8686, 0.0459], ["Si", 0.3742, 0.6357, 0.037], ["Si", 0.6302, 0.3867, 0.0365], ["Si", 0.8824, 0.1255, 0.0389], ["Si", 0.6196, 0.8791, 0.0383], ["Si", 0.8825, 0.6209, 0.0394], ["Si", 0.0485, 0.1985, 0.9941], ["Si", 0.2522, 0.002, 0.0116], ["Si", 0.0269, 0.7313, 0.9977], ["Si", 0.2364, 0.5265, 0.9921], ["Si", 0.5182, 0.2366, 0.9979], ["Si", 0.7263, 0.0294, 0.9984], ["Si", 0.4549, 0.8047, 0.9935], ["Si", 0.7538, 0.5193, 0.9906], ["O", 0.1821, 0.9631, 0.6108], ["O", 0.6224, 0.133, 0.9882], ["O", 0.0934, 0.852, 0.6955], ["Ga", 0.4586, 0.6037, 0.6733], ["Ga", 0.9232, 0.0103, 0.5119], ["O", 0.7198, 0.1313, 0.7611], ["Ga", 0.206, 0.4328, 0.7639], ["O", 0.8514, 0.5897, 0.7604], ["O", 0.9064, 0.853, 0.5387], ["O", 0.0088, 0.6305, 0.675], ["Ga", 0.9634, 0.5294, 0.7201], ["Ga", 0.7596, 0.4705, 0.7934], ["Ga", 0.5688, 0.5087, 0.8595], ["O", 0.3276, 0.1104, 0.6735], ["Ge", 0.8741, 0.1181, 0.6528], ["O", 0.1989, 0.086, 0.747], ["Ga", 0.4284, 0.4125, 0.925], ["O", 0.1257, 0.2892, 0.7855], ["O", 0.0861, 0.1901, 0.851], ["O", 0.5917, 0.5014, 0.8016], ["O", 0.68, 0.8134, 0.624], ["O", 0.3808, 0.7678, 0.5881], ["O", 0.9169, 0.8428, 0.6151], ["O", 0.629, 0.619, 0.4283], ["Ga", 0.6104, 0.6821, 0.9248], ["O", 0.2478, 0.5371, 0.5273], ["O", 0.4414, 0.5402, 0.619], ["O", 0.1566, 0.0931, 0.9859], ["O", 0.4573, 0.0594, 0.7491], ["O", 0.8712, 0.3751, 0.4234], ["O", 0.3473, 0.1104, 0.826], ["O", 0.6946, 0.6445, 0.9732], ["O", 0.0511, 0.1498, 0.6712], ["O", 0.2854, 0.3029, 0.4611], ["O", 0.3338, 0.5442, 0.777], ["O", 0.98, 0.8047, 0.958], ["Ga", 0.5109, 0.8323, 0.6184], ["O", 0.0789, 0.4766, 0.8261], ["Ga", 0.171, 0.6953, 0.7068], ["O", 0.23, 0.784, 0.7539], ["O", 0.4336, 0.388, 0.8653], ["O", 0.1133, 0.9662, 0.8073], ["Ge", 0.7786, 0.8215, 0.5803], ["O", 0.5222, 0.2339, 0.696], ["O", 0.128, 0.628, 0.9824], ["O", 0.3101, 0.0766, 0.5398], ["O", 0.7373, 0.7347, 0.8089], ["Ga", 0.0063, 0.437, 0.5108], ["Ga", 0.0356, 0.5745, 0.6207], ["O", 0.9513, 0.1444, 0.7487], ["Ga", 0.6676, 0.8486, 0.6864], ["O", 0.6183, 0.2255, 0.8382], ["O", 0.6807, 0.275, 0.4612], ["O", 0.293, 0.6525, 0.6708], ["O", 0.775, 0.9916, 0.9535], ["Ga", 0.603, 0.101, 0.7219], ["Ga", 0.8635, 0.4484, 0.9023], ["O", 0.9652, 0.3616, 0.7173], ["Ga", 0.9864, 0.1587, 0.898], ["O", 0.1108, 0.3194, 0.5338], ["Ge", 0.8045, 0.754, 0.7569], ["O", 0.1261, 0.1346, 0.4334], ["Ga", 0.6974, 0.0927, 0.8204], ["Ga", 0.7096, 0.2838, 0.517], ["O", 0.8725, 0.3355, 0.7957], ["O", 0.7565, 0.7761, 0.8993], ["Ga", 0.155, 0.1549, 0.5496], ["Ga", 0.0913, 0.2216, 0.7225], ["O", 0.9223, 0.4739, 0.6015], ["O", 0.1854, 0.8392, 0.5372], ["O", 0.5689, 0.5074, 0.9175], ["Ga", 0.5403, 0.4049, 0.6044], ["Ge", 0.8403, 0.2677, 0.7404], ["Ga", 0.0832, 0.6234, 0.8564], ["Ga", 0.3383, 0.4276, 0.4949], ["O", 0.2306, 0.6879, 0.8485], ["O", 0.1174, 0.5616, 0.7409], ["O", 0.5642, 0.9928, 0.466], ["O", 0.0341, 0.0447, 0.5518], ["O", 0.8139, 0.4336, 0.9547], ["Ga", 0.4751, 0.4588, 0.7636], ["O", 0.9715, 0.7573, 0.841], ["O", 0.1885, 0.4909, 0.6145], ["Ga", 0.847, 0.0023, 0.7507], ["Ga", 0.2988, 0.7044, 0.7989], ["O", 0.4343, 0.8123, 0.7999], ["O", 0.6666, 0.4308, 0.6406], ["O", 0.5748, 0.1722, 0.5304], ["Ga", 0.1725, 0.6838, 0.5134], ["Ga", 0.3078, 0.9244, 0.5723], ["O", 0.0033, 0.2272, 0.9477], ["O", 0.3753, 0.8702, 0.4339], ["Ga", 0.3555, 0.1919, 0.7266], ["O", 0.7191, 0.3828, 0.7415], ["O", 0.4524, 0.988, 0.6039], ["Ga", 0.9364, 0.8251, 0.6742], ["O", 0.519, 0.4927, 0.7101], ["Ga", 0.2219, 0.3851, 0.5737], ["O", 0.0104, 0.6144, 0.5196], ["Ga", 0.6434, 0.0249, 0.5141], ["Ga", 0.8661, 0.8801, 0.9273], ["Ga", 0.4553, 0.253, 0.8299], ["O", 0.7785, 0.2181, 0.6899], ["O", 0.4914, 0.7764, 0.9467], ["O", 0.9382, 0.8532, 0.7603], ["O", 0.973, 0.965, 0.4611], ["O", 0.6937, 0.8814, 0.7453], ["Ga", 0.8302, 0.6789, 0.8598], ["O", 0.2011, 0.7071, 0.4584], ["Ge", 0.0121, 0.3295, 0.8278], ["Ga", 0.2842, 0.6389, 0.6116], ["O", 0.4557, 0.2757, 0.955], ["Ga", 0.0628, 0.8681, 0.5807], ["O", 0.4847, 0.2404, 0.6093], ["O", 0.2936, 0.4832, 0.9484], ["O", 0.8571, 0.9785, 0.6896], ["O", 0.4176, 0.3025, 0.7751], ["Ga", 0.5866, 0.7951, 0.8278], ["O", 0.7982, 0.7524, 0.4642], ["O", 0.5535, 0.6806, 0.8668], ["O", 0.8433, 0.0126, 0.8133], ["O", 0.3709, 0.3476, 0.5458], ["O", 0.2087, 0.2236, 0.599], ["O", 0.9573, 0.5867, 0.8933], ["O", 0.6429, 0.4067, 0.5575], ["O", 0.8009, 0.7366, 0.6981], ["O", 0.5171, 0.7642, 0.6735], ["Ga", 0.125, 0.9185, 0.7501], ["O", 0.2376, 0.3203, 0.7182], ["O", 0.7924, 0.1126, 0.5124], ["O", 0.5844, 0.9668, 0.8288], ["O", 0.7752, 0.6638, 0.5577], ["Ga", 0.1828, 0.1251, 0.8067], ["O", 0.3454, 0.909, 0.9866], ["O", 0.9533, 0.9915, 0.8904], ["Ga", 0.4781, 0.1092, 0.6464], ["Ga", 0.9729, 0.9258, 0.8362], ["O", 0.1217, 0.7085, 0.6003], ["O", 0.8444, 0.4021, 0.5218], ["Ga", 0.1881, 0.1084, 0.6414], ["O", 0.0614, 0.4666, 0.4586], ["O", 0.6659, 0.8976, 0.5496], ["Ga", 0.8718, 0.7043, 0.5107], ["Ga", 0.4373, 0.9845, 0.7992], ["O", 0.7609, 0.5137, 0.855], ["O", 0.9139, 0.3085, 0.8753], ["Ga", 0.4298, 0.1893, 0.5573], ["Ga", 0.6388, 0.3643, 0.6902], ["O", 0.6, 0.0092, 0.674], ["Ga", 0.7866, 0.4889, 0.5716], ["O", 0.4649, 0.4865, 0.4651]]}, "structure_after_r2scan": {"lattice_angstrom": [[10.88, 0.0, 0.0], [0.0, 10.88, 0.0], [0.0, 0.0, 32.361]], "sites_fractional": [["Si", 0.0222, 0.0283, 0.4219], ["Si", 0.2311, 0.2339, 0.4229], ["Si", 0.9882, 0.4622, 0.4163], ["Si", 0.2664, 0.7733, 0.4222], ["Si", 0.4885, 0.9649, 0.4253], ["Si", 0.7534, 0.2843, 0.4209], ["Si", 0.5138, 0.5242, 0.4228], ["Si", 0.7361, 0.7167, 0.422], ["Si", 0.1308, 0.3643, 0.3745], ["Si", 0.3809, 0.1205, 0.384], ["Si", 0.1256, 0.8815, 0.3795], ["Si", 0.3718, 0.6285, 0.3794], ["Si", 0.6153, 0.3826, 0.3769], ["Si", 0.8669, 0.1277, 0.3818], ["Si", 0.6296, 0.8668, 0.3803], ["Si", 0.882, 0.6202, 0.379], ["Si", 0.9945, 0.2444, 0.3364], ["Si", 0.2541, 0.0033, 0.338], ["Si", 0.0019, 0.7522, 0.3377], ["Si", 0.2515, 0.501, 0.3366], ["Si", 0.4964, 0.2469, 0.3379], ["Si", 0.7494, 0.9986, 0.3383], ["Si", 0.5004, 0.749, 0.3371], ["Si", 0.7504, 0.5013, 0.3366], ["Si", 0.125, 0.125, 0.2942], ["Si", 0.375, 0.375, 0.2942], ["Si", 0.125, 0.625, 0.2942], ["Si", 0.375, 0.875, 0.2942], ["Si", 0.625, 0.125, 0.2942], ["Si", 0.875, 0.375, 0.2942], ["Si", 0.625, 0.625, 0.2942], ["Si", 0.875, 0.875, 0.2942], ["Si", 0.0, 0.0, 0.2521], ["Si", 0.25, 0.25, 0.2521], ["Si", 0.0, 0.5, 0.2521], ["Si", 0.25, 0.75, 0.2521], ["Si", 0.5, 0.0, 0.2521], ["Si", 0.75, 0.25, 0.2521], ["Si", 0.5, 0.5, 0.2521], ["Si", 0.75, 0.75, 0.2521], ["Si", 0.125, 0.375, 0.2101], ["Si", 0.375, 0.125, 0.2101], ["Si", 0.125, 0.875, 0.2101], ["Si", 0.375, 0.625, 0.2101], ["Si", 0.625, 0.375, 0.2101], ["Si", 0.875, 0.125, 0.2101], ["Si", 0.625, 0.875, 0.2101], ["Si", 0.875, 0.625, 0.2101], ["Si", 0.0, 0.25, 0.1681], ["Si", 0.25, 0.0, 0.1681], ["Si", 0.0, 0.75, 0.1681], ["Si", 0.25, 0.5, 0.1681], ["Si", 0.5, 0.25, 0.1681], ["Si", 0.75, 0.0, 0.1681], ["Si", 0.5, 0.75, 0.1681], ["Si", 0.75, 0.5, 0.1681], ["Si", 0.125, 0.125, 0.1261], ["Si", 0.375, 0.375, 0.1261], ["Si", 0.125, 0.625, 0.1261], ["Si", 0.375, 0.875, 0.1261], ["Si", 0.625, 0.125, 0.1261], ["Si", 0.875, 0.375, 0.1261], ["Si", 0.625, 0.625, 0.1261], ["Si", 0.875, 0.875, 0.1261], ["Si", 0.995, 0.9999, 0.0852], ["Si", 0.2476, 0.2566, 0.0845], ["Si", 0.0033, 0.4935, 0.0822], ["Si", 0.2509, 0.7469, 0.0854], ["Si", 0.5028, 0.9987, 0.0858], ["Si", 0.751, 0.2553, 0.0819], ["Si", 0.4978, 0.5054, 0.0816], ["Si", 0.7486, 0.7492, 0.0814], ["Si", 0.1288, 0.3697, 0.0359], ["Si", 0.3803, 0.1321, 0.0478], ["Si", 0.1178, 0.8674, 0.0469], ["Si", 0.3719, 0.6346, 0.0382], ["Si", 0.6247, 0.3839, 0.0385], ["Si", 0.8792, 0.1242, 0.0404], ["Si", 0.6164, 0.8765, 0.0395], ["Si", 0.8791, 0.62, 0.0407], ["Si", 0.0432, 0.1975, 0.9969], ["Si", 0.2482, 0.0015, 0.014], ["Si", 0.0225, 0.7292, 0.0], ["Si", 0.2315, 0.5251, 0.9957], ["Si", 0.5136, 0.2326, 0.0014], ["Si", 0.7226, 0.0276, 0.0016], ["Si", 0.45, 0.8034, 0.9966], ["Si", 0.7472, 0.5146, 0.9948], ["O", 0.1676, 0.9623, 0.6138], ["O", 0.6206, 0.1326, 0.9912], ["O", 0.0743, 0.8468, 0.6991], ["Ga", 0.4427, 0.5956, 0.6758], ["Ga", 0.9178, 0.0114, 0.5136], ["O", 0.6993, 0.1227, 0.7639], ["Ga", 0.1813, 0.4268, 0.7689], ["O", 0.8303, 0.5821, 0.7625], ["O", 0.8994, 0.8545, 0.5415], ["O", 0.9947, 0.6246, 0.6783], ["Ga", 0.9441, 0.5229, 0.7222], ["Ga", 0.739, 0.4631, 0.7964], ["Ga", 0.5517, 0.5029, 0.8629], ["O", 0.308, 0.1109, 0.6757], ["Ge", 0.8542, 0.1151, 0.6558], ["O", 0.1792, 0.0803, 0.75], ["Ga", 0.4179, 0.4048, 0.9291], ["O", 0.1028, 0.2806, 0.7889], ["O", 0.0681, 0.183, 0.8547], ["O", 0.5714, 0.4948, 0.8049], ["O", 0.6655, 0.8126, 0.6259], ["O", 0.3648, 0.7646, 0.5921], ["O", 0.9016, 0.8438, 0.6178], ["O", 0.6271, 0.6187, 0.4323], ["Ga", 0.5988, 0.6747, 0.9288], ["O", 0.2413, 0.5359, 0.5294], ["O", 0.4231, 0.5334, 0.6219], ["O", 0.1525, 0.0934, 0.9888], ["O", 0.4339, 0.0532, 0.7535], ["O", 0.8724, 0.3731, 0.4281], ["O", 0.326, 0.104, 0.8302], ["O", 0.6837, 0.6374, 0.9768], ["O", 0.0319, 0.1458, 0.6736], ["O", 0.2785, 0.299, 0.4643], ["O", 0.3098, 0.5361, 0.7831], ["O", 0.973, 0.7971, 0.9593], ["Ga", 0.4955, 0.8267, 0.6218], ["O", 0.06, 0.4675, 0.8296], ["Ga", 0.1513, 0.688, 0.7095], ["O", 0.2088, 0.7756, 0.7573], ["O", 0.4179, 0.3809, 0.8694], ["O", 0.0935, 0.9598, 0.81], ["Ge", 0.7662, 0.8227, 0.5823], ["O", 0.5015, 0.2264, 0.7009], ["O", 0.1243, 0.6268, 0.9853], ["O", 0.2999, 0.077, 0.5436], ["O", 0.718, 0.7283, 0.8114], ["Ga", 0.9993, 0.4393, 0.51], ["Ga", 0.0195, 0.5728, 0.6228], ["O", 0.9309, 0.1371, 0.7515], ["Ga", 0.6531, 0.8439, 0.6881], ["O", 0.5975, 0.2176, 0.8407], ["O", 0.6788, 0.2749, 0.4633], ["O", 0.2772, 0.6481, 0.6745], ["O", 0.7704, 0.9876, 0.9567], ["Ga", 0.5789, 0.0905, 0.7262], ["Ga", 0.8464, 0.4398, 0.9058], ["O", 0.9454, 0.355, 0.7211], ["Ga", 0.9704, 0.1501, 0.9018], ["O", 0.0998, 0.3215, 0.535], ["Ge", 0.7857, 0.7468, 0.7594], ["O", 0.1233, 0.1337, 0.4356], ["Ga", 0.6777, 0.0856, 0.8233], ["Ga", 0.7043, 0.2825, 0.5192], ["O", 0.8517, 0.3271, 0.799], ["O", 0.7429, 0.7681, 0.9031], ["Ga", 0.1452, 0.1584, 0.5508], ["Ga", 0.071, 0.2155, 0.7254], ["O", 0.8957, 0.4785, 0.6086], ["O", 0.1749, 0.8358, 0.5411], ["O", 0.5577, 0.5006, 0.9207], ["Ga", 0.5283, 0.4014, 0.607], ["Ge", 0.8204, 0.2607, 0.7435], ["Ga", 0.0632, 0.616, 0.8595], ["Ga", 0.3322, 0.427, 0.4961], ["O", 0.2092, 0.6835, 0.8524], ["O", 0.0963, 0.555, 0.7446], ["O", 0.5604, 0.9942, 0.4672], ["O", 0.0258, 0.0471, 0.5541], ["O", 0.8032, 0.4259, 0.9586], ["Ga", 0.4505, 0.453, 0.7684], ["O", 0.9521, 0.7495, 0.8436], ["O", 0.1712, 0.4906, 0.6154], ["Ga", 0.8271, 0.9954, 0.7537], ["Ga", 0.2772, 0.6983, 0.8027], ["O", 0.4127, 0.8055, 0.8042], ["O", 0.6407, 0.4318, 0.6473], ["O", 0.5685, 0.172, 0.5328], ["Ga", 0.1666, 0.683, 0.5148], ["Ga", 0.2945, 0.9235, 0.5755], ["O", 0.9955, 0.2237, 0.9501], ["O", 0.3748, 0.8703, 0.4357], ["Ga", 0.3347, 0.1873, 0.7296], ["O", 0.6976, 0.3737, 0.7455], ["O", 0.4371, 0.9824, 0.6078], ["Ga", 0.9198, 0.8217, 0.6763], ["O", 0.4939, 0.4873, 0.7153], ["Ga", 0.2125, 0.3884, 0.5742], ["O", 0.0039, 0.6151, 0.5231], ["Ga", 0.6383, 0.0268, 0.515], ["Ga", 0.8547, 0.8716, 0.9306], ["Ga", 0.4345, 0.2463, 0.834], ["O", 0.7608, 0.2127, 0.6927], ["O", 0.4834, 0.7736, 0.9495], ["O", 0.9179, 0.847, 0.7639], ["O", 0.9704, 0.966, 0.4634], ["O", 0.6747, 0.8736, 0.7476], ["Ga", 0.8112, 0.671, 0.8627], ["O", 0.2024, 0.711, 0.4612], ["Ge", 0.9909, 0.3203, 0.8314], ["Ga", 0.2675, 0.6378, 0.6152], ["O", 0.4474, 0.2686, 0.9586], ["Ga", 0.0499, 0.8667, 0.5832], ["O", 0.4735, 0.2357, 0.6118], ["O", 0.2861, 0.48, 0.9517], ["O", 0.8371, 0.9732, 0.6921], ["O", 0.3945, 0.2963, 0.7796], ["Ga", 0.5673, 0.7885, 0.8308], ["O", 0.796, 0.756, 0.4658], ["O", 0.5392, 0.6745, 0.8701], ["O", 0.8232, 0.0055, 0.8165], ["O", 0.3631, 0.347, 0.548], ["O", 0.1929, 0.2271, 0.6011], ["O", 0.9388, 0.578, 0.8962], ["O", 0.6368, 0.4025, 0.5617], ["O", 0.7863, 0.732, 0.7005], ["O", 0.5048, 0.7551, 0.6761], ["Ga", 0.1082, 0.9128, 0.7529], ["O", 0.2161, 0.3155, 0.7226], ["O", 0.7871, 0.114, 0.5156], ["O", 0.5646, 0.9598, 0.832], ["O", 0.7657, 0.6663, 0.5586], ["Ga", 0.1627, 0.1184, 0.81], ["O", 0.3424, 0.9089, 0.9894], ["O", 0.9386, 0.9834, 0.8929], ["Ga", 0.4598, 0.1056, 0.649], ["Ga", 0.9534, 0.918, 0.8388], ["O", 0.1051, 0.7104, 0.6058], ["O", 0.8382, 0.4051, 0.5237], ["Ga", 0.1695, 0.1106, 0.6426], ["O", 0.0592, 0.4773, 0.4595], ["O", 0.6577, 0.9024, 0.552], ["Ga", 0.867, 0.7074, 0.5123], ["Ga", 0.4154, 0.9778, 0.8036], ["O", 0.7437, 0.5055, 0.8573], ["O", 0.894, 0.2992, 0.8787], ["Ga", 0.4223, 0.1888, 0.5586], ["Ga", 0.6125, 0.3597, 0.6953], ["O", 0.5784, 0.0032, 0.6779], ["Ga", 0.7781, 0.4927, 0.5712], ["O", 0.4594, 0.4868, 0.4671]]}, "definitions": "The barrier for holes is the channel's valence edge less the insulator's, and that for electrons is the insulator's conduction edge less the channel's. By our own rule, the glass's valence edge passes over one filled level for every 20 anions, which in oxides usually puts it 0.2 to 0.7 eV under the highest, and with nitrogen can put it further. Its conduction edge passes over up to as many empty levels that are spread over fewer than ten atoms.", "notes_on_the_results": {"why_null": "Most of this design's stacks have no gap, so charge can cross their interfaces and pin the line-up. The mean barriers are left null, as are those of each stack with no gap."}, "run_times": ["r²SCAN and HSE06 on the channel's crystal in our DFT code (8 atoms): 26 s on 16 vCPUs (Intel Xeon).", "melt, quench and vibrations of the glass with PET-MAD, 6 runs (125 atoms): 2,273 to 2,785 s each on 4 vCPUs (AMD EPYC).", "r²SCAN relaxation of the glass in our DFT code, 6 runs (125 atoms): 166 to 715 s each on 16 vCPUs (AMD EPYC, Intel Xeon).", "levels of the glass in our DFT code, once with HSE06 and twice with dielectric-dependent PBE0, 6 runs (125 atoms): 466 to 1,133 s each on 16 vCPUs (AMD EPYC, Intel Xeon).", "melt and quench of the insulator on the channel with PET-MAD, 10 runs (239 atoms): 616 to 1,531 s each on 16 vCPUs (AMD EPYC, Intel Xeon).", "r²SCAN relaxation of the stack in our DFT code, 10 runs (239 atoms): 139 to 289 s each on 16 vCPUs (AMD EPYC, Intel Xeon)."]}